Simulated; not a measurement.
{"formula": "YFeGa2", "space_group": "Cmmm", "property": "plasma frequency and Fermi velocity", "method": {"name": "r²SCAN", "program": "The DFT code and BoltzTraP2 26.3.1", "known_error": "In our tests on 28 metals, its plasma frequencies missed the measured ones by 13% in the median and were mostly too high, most of all in the magnets Fe and FeSn, at 1.7 and 2.6 times the measured."}, "notes": ["BoltzTraP2 interpolated the bands from 2180 irreducible k-points. The sums over the Fermi surface are at 300 K, without spin–orbit coupling. The plasma frequency is Drude's, unscreened. All electrons are taken to have one mean free path λ, which isn't calculated. Correlations that make electrons heavier are left out.", "These are the figures of the magnetic order that is given, and can change much with that order.", "The remaining notes are on the crystal's structure and ground state.", "r²SCAN puts the magnetic metals Cr, Fe and Co too low in energy beside many of their compounds, so one that has been made can seem unstable, most of all where that element is among its competing phases.", "r²SCAN can give a metal moments that are too large, or that the real one lacks, and can choose the wrong order."], "values": {"plasma_frequency_eV": 3.01, "rms_fermi_velocity_1e5_m_per_s": 3.96, "resistivity_times_mean_free_path_1e-16_ohm_m2": 23.3, "lowest_plasma_frequency_eV": 1.31, "highest_plasma_frequency_eV": 3.72, "resistivity_times_mean_free_path_along_best_axis_1e-16_ohm_m2": 15.5, "resistivity_times_mean_free_path_along_worst_axis_1e-16_ohm_m2": 100}, "structure": {"cell": {"a": 4.116, "b": 17.557, "c": 4.138}, "sites": [["Y", "4i", 0, 0.3545, 0], ["Fe", "4j", 0, 0.0738, 0.5], ["Ga", "2a", 0, 0, 0], ["Ga", "2c", 0.5, 0, 0.5], ["Ga", "4j", 0, 0.2109, 0.5]], "relaxed_in": "r²SCAN", "starting_structure": "a calculated one from the Open Quantum Materials Database"}, "ground_state": {"method": "r²SCAN", "program": "dft", "energy_above_hull_meV_per_atom": 142, "magnetic_order": "antiferromagnetic"}, "notes_on_the_results": {"notes": ["The plasma frequency is 3.72 eV along c, 3.41 along a and 1.31 along b, with a root mean square of 3.01. On their own k-mesh, these sums have 0.41 states per eV and atom at the Fermi level.", "The resistivity times λ is 15.5 × 10⁻¹⁶ Ω m² along c, 18.5 along a and 100 along b, with a harmonic mean of 23.3."]}, "run_times": {"this_property": ["r²SCAN single point with band energies, 13 runs (16 atoms, 288 k-points, spin-polarised): from 19 s (bands at 60 k-points) to 2.3 min (bands at 320 k-points) on 16 vCPUs, summing to 17 min.", "BoltzTraP2, band interpolation and Boltzmann transport, 5 runs (16 atoms, 24 bands): from 4 s (60 irreducible k-points) to 45 s (2,180 irreducible k-points) on 4 vCPUs (AMD EPYC), summing to 72 s.", "Together these used 4.7 vCPU-hours."]}}